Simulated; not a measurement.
{"property": "binding of a point defect to a dislocation", "host": "GaSb", "host_structure": "zinc-blende", "dislocation": "30° Shockley partial", "burgers_vector": "1/6⟨112⟩, 2.50 Å long", "line": "⟨110⟩", "glide_plane": "{111}", "core": "Sb core", "form": "glide set, with its core atoms paired along the line", "defect": "Mg in place of Ga", "series": ["Substitutes for Ga, and its vacancy, at the 30° Shockley partial (Sb core) in GaSb, by defect", "Mg in place of Ga at the dislocations of GaSb, by dislocation"], "definition": "The defect's energy in the perfect crystal less that at its best place found at the core, each over the same cell without it, so that a positive value means attraction. The defect is defined by the atoms added and removed, and may take any shape. The main value has the Fermi level at the middle of each method's own gap, and on each side the charge that HSE06 makes stable there, among those found. The cores' own bands keep their filling.", "cell": "A periodic cell of 576 atoms, 17.3 Å long along the line, has two straight dislocations of opposite sign, joined by a ribbon of intrinsic stacking fault. Each lies 21 Å from the nearest other, and the cell was strained to cancel its mean stress, except along the line. The two cores are chemically unlike, and can carry opposite charges, which shifts each one's electrostatic potential. One dislocation takes the defect.", "method": "Plane-wave PAW DFT in our DFT code, at 0 K, with no vibrations or spin–orbit coupling. Every run has a cutoff of 330 eV (the middle of its fade, and below the program's default for many elements), with our DFT code's larger frozen core for Sb, and Gaussian smearing of 0.01 eV. r²SCAN relaxed the structures, at its own lattice. The values in HSE06 and a dielectric-dependent r²SCAN hybrid (6.4% exact exchange, which is 1/ε∞ in r²SCAN) are single points on those. Each supercell's energy follows our DFT code's search for lower electronic states, magnetic ones included. The reference is a perfect supercell of 576 atoms with the same length along the line. Forces are under 0.02 eV/Å, at the k-point (¼, ¼, ¼). Charged cells have Kumagai and Oba's correction, with r²SCAN's static permittivity (a mean of 16.8), and the two cells are aligned by the potential at the atoms farthest from the cores. A charge counts only where our own test finds its carriers bound to the defect, and not spread through the cell or along a core. A carrier that only a hybrid's own relaxation would trap is missed.", "search": "At the core the learned potential PET-MAD made 68 relaxations, from unlike sites and from random leaps. At each charge of the main search another learned potential relaxed 48 starts. DFT relaxed 13 structures: the lowest of those and some sites picked for their strain or bonding, and at other charges its own lowest and some with a bond opened. The perfect crystal was searched likewise, with 4 in DFT.", "known_errors": "This kind of calculation missed its small check against measurements. In Si, r²SCAN binds neutral O 44% and neutral B 90% more strongly than measured, and neutral Au 53% more weakly, though measurements average over sites. A weaker check of sites, mostly against images of nitride alloys, passed with 9 of 10: in eight cases in GaN, AlN and diamond (four from one experiment) r²SCAN puts the solute on the observed side of the core, as its size alone would, and in GaN it picks the dislocation that gathers more Al, but not the one that gathers more Mg. Binding energies in other hosts, and the charge levels, are unchecked. In 15 repeats, a cell with 1.8 times the atoms changed r²SCAN's binding by 0.025 eV (3%) on average, and by up to 0.08 eV (20%) for a charged dopant in GaAs. In 5, a longer line changed it by 0.016 eV (1%) on average. In 29 random cases, two searches from different seeds, one twice as wide and neither with exchanges of atoms, gave main values within 0.05 eV in 25. For a vacancy and an interstitial in SiC they differed by 0.6 and 0.7 eV (19 and 66%). In 6 cases the energy at some charge differed by over 0.1 eV, so the other charges and the levels are less sure. On 67 bindings in 14 semiconductors, r²SCAN in VASP differed by 0.024 eV (2%) on average, and at most by 0.18 eV (43%), for Cu in InP. That leaves out five in which VASP ended in another spin state, and those in which it gave no value. In 58 tests of r²SCAN, PBEsol and RPBE on small cells, these settings gave forces within 0.5% of those at 600 eV with the default cores.", "doubts": ["A charged defect's binding here includes the electrostatic potential of a charged line, which depends on the distance to the other core, and in a real crystal on its screening.", "Some of these results are doubtful; see the notes after them."], "charge": {"at_the_core": -1, "in_the_perfect_crystal": -1}, "binding_energy_eV": {"r²SCAN": 0.46, "HSE06": 0.48, "dielectric-dependent r²SCAN hybrid": 0.48}, "agreement": "All find attraction. They span 0.02 eV, or 4% of their mean size.", "by_charge": {"+1": {"r²SCAN at the core": "leaves holes in a band", "r²SCAN in the perfect crystal": "leaves holes in a band"}, "0": {"r²SCAN at the core": "leaves holes in a band", "r²SCAN in the perfect crystal": "leaves holes in a band"}, "−1": {"r²SCAN at the core": "4 Sb at 2.77–2.80 Å, 0.0 μB", "r²SCAN in the perfect crystal": "4 Sb at 2.74 Å, 0.0 μB", "binding_eV": {"r²SCAN": 0.46, "HSE06": 0.48}}}, "charge_levels": {"about": "Transitions between the charges that count, in eV above the perfect crystal's valence edge, so with no shallow, hydrogen-like ones. HSE06 has only the charges that r²SCAN makes stable in or near its gap, at the core or in the crystal. The core's are given only within the window in which the clean core stays neutral, as judged by the clean array's bands and by opening a bond to trap two carriers.", "r²SCAN": {"crystal's_gap": 0.42, "in_the_perfect_crystal": "none found", "window": [0.09, 0.36], "at_the_core": "none found", "binding_eV_with_the_Fermi_level_at_the_window's_ends": [0.46, 0.46]}, "HSE06": {"crystal's_gap": 0.78, "in_the_perfect_crystal": "none found", "window": [0.1, 0.65], "at_the_core": "none found", "binding_eV_with_the_Fermi_level_at_the_window's_ends": [0.48, 0.48]}}, "by_place": {"about": "r²SCAN's binding at each unlike place that it relaxed, with the charge −1 there and in the perfect crystal.", "columns": ["x from the core's middle (Å)", "y", "the clean site's volume (% over the crystal's)", "nearest atoms", "binding (eV)"], "rows": [[-2.4, 0.0, 7.0, "4 Sb at 2.77–2.80 Å", 0.46], [2.0, -0.1, 7.4, "4 Sb at 2.76–2.80 Å", 0.45], [2.3, 0.0, -0.8, "4 Sb at 2.74–2.75 Å", 0.16], [-8.9, -10.7, 0.1, "4 Sb at 2.74 Å", 0.02, "between the dislocations"], [1.1, -7.4, -2.6, "4 Sb at 2.70–2.72 Å", -0.09]]}, "structures_in_r²SCAN": {"about": "Of the main states. Atoms are given in Å from the guest, with z along the line, and at the core y normal to {111}. The crystal's nearest neighbours are 2.66 Å apart. A Löwdin charge depends on its basis, and suits only a comparison of the two places.", "clean_core": {"period_ang": 8.67, "in_8.67_ang_of_line": {"rings_of_3_4_5_or_7_atoms": {"5": 3}, "atoms_without_their_four_usual_neighbours": {"Sb bonded to 3 Ga and 1 Sb": 2}}, "shortest_and_longest_bonds_ang": {"Ga–Sb": [2.61, 2.76], "Sb–Sb": [2.93, 2.93]}, "least_and_greatest_bond_angle_deg": [92, 123]}, "at_the_core": {"ang_from_the_core's_middle": 2.4, "side": "level with its middle", "clean_site's_Voronoi_volume_percent_over_the_crystal's": 7.0, "clean_site's_neighbours": {"Sb": 4}, "electron's_potential_energy_at_the_clean_site_over_the_far_atoms'_eV": -0.22, "nearest_atoms": "4 Sb at 2.77–2.80 Å", "ang_off_its_site": 0.04, "host_atoms_that_moved_over_0.3_bonds": 0, "Lowdin_charge_e": 1.35, "moment_added_to_the_cell_muB": 0.0, "charge_correction_eV": 0.04, "atoms": ["Mg 0.00 0.00 0.00", "Sb 0.35 2.67 0.62", "Sb -1.28 -0.95 2.26", "Sb -1.48 -1.01 -2.13", "Sb 2.29 -1.14 -1.14", "Ga -0.96 3.51 -1.57", "Ga -0.20 -0.04 -4.20", "Ga 2.22 -3.70 -0.46", "Ga -3.88 -0.04 -2.00", "Ga -1.48 -3.59 2.10", "Ga -3.74 -0.03 2.36", "Ga -0.25 -0.01 4.51", "Sb -0.29 -4.51 -0.15", "Ga -1.54 -3.64 -2.29", "Sb 0.27 2.58 -3.76", "Ga -0.98 3.56 2.71", "Ga 2.87 3.47 0.90", "Ga 4.63 -0.07 -0.81", "Sb -3.52 2.62 -1.70", "Sb 2.18 -1.17 -4.02"]}, "in_the_perfect_crystal": {"nearest_atoms": "4 Sb at 2.74 Å", "ang_off_its_site": 0.01, "host_atoms_that_moved_over_0.3_bonds": 0, "Lowdin_charge_e": 1.35, "moment_added_to_the_cell_muB": 0.0, "charge_correction_eV": 0.04, "atoms": ["Mg 0.00 0.00 0.00", "Sb 1.30 -0.92 -2.23", "Sb 1.30 -0.92 2.23", "Sb -2.58 -0.92 0.00", "Sb 0.01 2.74 0.00", "Ga 0.03 -0.02 -4.35", "Ga 0.04 -0.02 4.35", "Ga -3.78 -0.02 -2.16", "Ga -3.78 -0.02 2.16", "Ga -1.24 3.58 -2.16", "Ga -1.24 3.58 2.16", "Ga -2.54 -3.54 0.00", "Ga 2.49 3.58 0.00", "Ga 1.28 -3.54 2.20", "Ga 1.28 -3.54 -2.20", "Ga 3.77 -0.02 -2.20", "Ga 3.77 -0.02 2.20"]}}, "notes_on_the_results": {"doubts": ["Our DFT code warned of gap_may_close in HSE06 and the dielectric-dependent r²SCAN hybrid."]}, "run_times": ["r²SCAN relaxation of the host alone in the dipole's cell, with a search for lower electronic states, in our DFT code (576 atoms): 65 s on one H100.", "a search of a defect's sites and shapes, with the learned potential PET-MAD, 2 runs (576 atoms): 170 to 240 s each on 16 vCPUs (AMD EPYC).", "r²SCAN relaxation of the defect in the dipole's cell, with a search for lower electronic states, in our DFT code, 13 runs (576 atoms): 60 to 126 s each on one H100.", "relaxations with a learned potential, and not DFT, 6 runs (576 atoms): 3 to 9 s each on one shared H100.", "HSE06 single point of the defect in the dipole's cell, with a search for lower electronic states, in our DFT code, 2 runs (576 atoms): 157 to 159 s each on one H100.", "HSE06 single point of the host alone in the dipole's cell, with a search for lower electronic states, in our DFT code (576 atoms): 136 s on one H100.", "r²SCAN relaxation of carriers that the clean core traps, in the dipole's cell, with a search for lower electronic states, in our DFT code, 2 runs (576 atoms): 65 to 72 s each on one H100.", "HSE06 single point of carriers that the clean core traps, in the dipole's cell, with a search for lower electronic states, in our DFT code (576 atoms): 144 s on one H100.", "dielectric-dependent r²SCAN hybrid single point of the defect in the dipole's cell, with a search for lower electronic states, in our DFT code (576 atoms): 173 s on one H100.", "dielectric-dependent r²SCAN hybrid single point of the host alone in the dipole's cell, with a search for lower electronic states, in our DFT code (576 atoms): 178 s on one H100.", "r²SCAN relaxation of the host alone in the perfect supercell, with a search for lower electronic states, in our DFT code (576 atoms): 57 s on one H100.", "r²SCAN relaxation of the defect in the perfect supercell, with a search for lower electronic states, in our DFT code, 3 runs (576 atoms): 59 to 67 s each on one H100.", "r²SCAN relaxation of the defect in the perfect supercell, with a search for lower electronic states, in our DFT code (576 atoms): 1,587 s on 60 vCPUs (AMD EPYC).", "HSE06 single point of the defect in the perfect supercell, with a search for lower electronic states, in our DFT code (576 atoms): 157 s on one H100.", "HSE06 single point of the host alone in the perfect supercell, with a search for lower electronic states, in our DFT code (576 atoms): 136 s on one H100.", "dielectric-dependent r²SCAN hybrid single point of the defect in the perfect supercell, with a search for lower electronic states, in our DFT code (576 atoms): 176 s on one H100.", "dielectric-dependent r²SCAN hybrid single point of the host alone in the perfect supercell, with a search for lower electronic states, in our DFT code (576 atoms): 161 s on one H100."]}